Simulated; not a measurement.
{"series": "surface segregation, as the face changes (dopant: B; its sublattice: cation sites; crystal: GaN; cover: H)", "what_changes": "the face", "about": "These values are gathered from the members' own records, and the series may have further members that aren't given here. A pair of members is compared in the methods that have both. The methods disagree on it if two put it in opposite orders, each by more than any stated margin, and it's otherwise too close to tell if one is within that margin. Signs are counted likewise. A percentage is null where the mean size is within the margin. Agreement between methods doesn't show that they're right.", "quantities": [{"quantity": "the segregation energy from a deep layer to the lowest site in the outermost layer of the atoms that it replaces, with any cover left in place, in eV", "methods_and_checks": ["Plane-wave PAW DFT on slabs in the DFT code, with no zero-point terms. The structures were relaxed with r²SCAN+rVV10, and any other method is a single point on those. This sort of step missed our check against measurements. Against 6 measured segregation enthalpies on Si(001) and Ge(001), r²SCAN+rVV10 was off by 0.29 eV on average (53% of their mean size), and too low in 4. On the same structures the error was 0.30 eV (53%) in HSE06-D3(BJ), 0.26 eV (47%) in rev-vdW-DF2, 0.28 eV (51%) in RPBE. Of 9 differences over 0.3 eV between those cases, r²SCAN+rVV10 had the right sign in 8, and was off by 0.39 eV (72%) on average. The references are all one laboratory's, from growth that may not have reached equilibrium, and no compound was checked. RPBE has no dispersion term, so can put a state that dispersion binds, as it does a large adsorbed molecule, far too high. The methods' agreement is therefore also counted without it. "], "members": [{"member": "(000-1), with one top atom in four uncovered", "r²SCAN+rVV10": -0.86, "HSE06-D3(BJ)": -0.95, "rev-vdW-DF2": -0.83, "RPBE": -0.84, "ωB97M-V": -0.88}, {"member": "(0001), with one top atom in four uncovered", "r²SCAN+rVV10": -1.04, "HSE06-D3(BJ)": -1.08, "rev-vdW-DF2": -0.97, "RPBE": -1.1, "ωB97M-V": -1.07}, {"member": "(0001)-2×2 with N adatoms", "note": "Its own record lists a doubt.", "r²SCAN+rVV10": -0.57, "HSE06-D3(BJ)": -0.69, "rev-vdW-DF2": -0.54, "RPBE": -0.64, "ωB97M-V": -0.56}], "agreement": {"margin": 0.03, "all methods but RPBE": {"on_each_member's_sign": {"agree": 3, "disagree": 0}, "on_each_pair's_order": {"agree": 3, "disagree": 0}}, "all methods": {"on_each_member's_sign": {"agree": 3, "disagree": 0}, "on_each_pair's_order": {"agree": 3, "disagree": 0}}, "HSE06-D3(BJ) against r²SCAN+rVV10": {"on_each_member's_sign": {"agree": 3, "disagree": 0}, "on_each_pair's_order": {"agree": 3, "disagree": 0}, "mean_difference": -0.0833, "mean_absolute_difference_as_percent_of_the_mean_size": 10.1, "mean_absolute_difference_in_changes_between_members_as_percent_of_their_mean_size": 17.0}, "rev-vdW-DF2 against r²SCAN+rVV10": {"on_each_member's_sign": {"agree": 3, "disagree": 0}, "on_each_pair's_order": {"agree": 3, "disagree": 0}, "mean_difference": 0.0433, "mean_absolute_difference_as_percent_of_the_mean_size": 5.3, "mean_absolute_difference_in_changes_between_members_as_percent_of_their_mean_size": 8.5}, "ωB97M-V against r²SCAN+rVV10": {"on_each_member's_sign": {"agree": 3, "disagree": 0}, "on_each_pair's_order": {"agree": 3, "disagree": 0}, "mean_difference": -0.0133, "mean_absolute_difference_as_percent_of_the_mean_size": 2.4, "mean_absolute_difference_in_changes_between_members_as_percent_of_their_mean_size": 8.5}, "RPBE against r²SCAN+rVV10": {"on_each_member's_sign": {"agree": 3, "disagree": 0}, "on_each_pair's_order": {"agree": 3, "disagree": 0}, "mean_difference": -0.0367, "mean_absolute_difference_as_percent_of_the_mean_size": 6.1, "mean_absolute_difference_in_changes_between_members_as_percent_of_their_mean_size": 19.1}}}, {"quantity": "the segregation energy from a deep layer to the lowest site in the second outermost layer of the atoms that it replaces, with any cover left in place, in eV", "methods_and_checks": ["Plane-wave PAW DFT on slabs in the DFT code, with no zero-point terms. The structures were relaxed with r²SCAN+rVV10, and any other method is a single point on those. This sort of step missed our check against measurements. Against 6 measured segregation enthalpies on Si(001) and Ge(001), r²SCAN+rVV10 was off by 0.29 eV on average (53% of their mean size), and too low in 4. On the same structures the error was 0.30 eV (53%) in HSE06-D3(BJ), 0.26 eV (47%) in rev-vdW-DF2, 0.28 eV (51%) in RPBE. Of 9 differences over 0.3 eV between those cases, r²SCAN+rVV10 had the right sign in 8, and was off by 0.39 eV (72%) on average. The references are all one laboratory's, from growth that may not have reached equilibrium, and no compound was checked. RPBE has no dispersion term, so can put a state that dispersion binds, as it does a large adsorbed molecule, far too high. The methods' agreement is therefore also counted without it. "], "members": [{"member": "(000-1), with one top atom in four uncovered", "r²SCAN+rVV10": -0.07, "HSE06-D3(BJ)": -0.09, "rev-vdW-DF2": -0.07, "RPBE": -0.07, "ωB97M-V": -0.08}, {"member": "(0001), with one top atom in four uncovered", "r²SCAN+rVV10": -0.2, "HSE06-D3(BJ)": -0.22, "rev-vdW-DF2": -0.2, "RPBE": -0.22, "ωB97M-V": -0.2}, {"member": "(0001)-2×2 with N adatoms", "note": "Its own record lists a doubt.", "r²SCAN+rVV10": -0.22, "HSE06-D3(BJ)": -0.24, "rev-vdW-DF2": -0.23, "RPBE": -0.24, "ωB97M-V": -0.23}], "agreement": {"margin": 0.03, "all methods but RPBE": {"on_each_member's_sign": {"agree": 3, "disagree": 0}, "on_each_pair's_order": {"agree": 2, "disagree": 0, "too_close_to_tell": 1}}, "all methods": {"on_each_member's_sign": {"agree": 3, "disagree": 0}, "on_each_pair's_order": {"agree": 2, "disagree": 0, "too_close_to_tell": 1}}, "HSE06-D3(BJ) against r²SCAN+rVV10": {"on_each_member's_sign": {"agree": 3, "disagree": 0}, "on_each_pair's_order": {"agree": 2, "disagree": 0, "too_close_to_tell": 1}, "mean_difference": -0.02, "mean_absolute_difference_as_percent_of_the_mean_size": 12.2, "mean_absolute_difference_in_changes_between_members_as_percent_of_their_mean_size": 0.0}, "rev-vdW-DF2 against r²SCAN+rVV10": {"on_each_member's_sign": {"agree": 3, "disagree": 0}, "on_each_pair's_order": {"agree": 2, "disagree": 0, "too_close_to_tell": 1}, "mean_difference": -0.00333, "mean_absolute_difference_as_percent_of_the_mean_size": 2.0, "mean_absolute_difference_in_changes_between_members_as_percent_of_their_mean_size": 6.7}, "ωB97M-V against r²SCAN+rVV10": {"on_each_member's_sign": {"agree": 3, "disagree": 0}, "on_each_pair's_order": {"agree": 2, "disagree": 0, "too_close_to_tell": 1}, "mean_difference": -0.00667, "mean_absolute_difference_as_percent_of_the_mean_size": 4.1, "mean_absolute_difference_in_changes_between_members_as_percent_of_their_mean_size": 6.7}, "RPBE against r²SCAN+rVV10": {"on_each_member's_sign": {"agree": 3, "disagree": 0}, "on_each_pair's_order": {"agree": 2, "disagree": 0, "too_close_to_tell": 1}, "mean_difference": -0.0133, "mean_absolute_difference_as_percent_of_the_mean_size": 8.2, "mean_absolute_difference_in_changes_between_members_as_percent_of_their_mean_size": 13.3}}}]}